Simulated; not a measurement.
{"formula": "Ca4PrO(BO3)3", "space_group": "Cm", "property": "relaxed structure and ground state", "method": {"name": "PBE", "program": "our DFT code", "in_general": "The crystal is relaxed with density functional theory in our DFT code, a plane-wave PAW code, using PBE, a GGA functional, with spin. DFT starts from a learned potential's guess (PET-MAD or PET-OMat) where that lies near the starting structure, and from the starting structure too where the guess goes far. A few collinear magnetic orders are tried wherever a moment survives, and the relaxation keeps the starting symmetry unless such an order lowers it. All this is at 0 K, for perfectly ordered crystals, without zero-point energy, spin–orbit coupling, a Hubbard U or long-range dispersion forces.", "caveats": ["Holding 4f in the core can leave false steps in formation energy against La and Lu, which keep it in the valence. We haven't measured them in PBE. A frozen 4f shell overstates the lanthanides' contraction. In our r²SCAN tests against measured cells, insulators' volumes were typically 2% too large with Pr or Nd and 1 to 2% too small with Dy to Tm, against 0.5% too large with Y, La or Lu.", "Pr's filled 4f level can really lie above the anions' bands, and narrow the gap greatly. Pr₂O₃'s measured optical gap is 3.9 eV (quoted by Boust et al., arXiv:2110.00400), while in our test HSE06 gave 5.3 with that shell frozen.", "Our PAW files hold the 4f electrons of Pr in the core, as those of a trivalent ion, so its 4f moments and levels are left out unless a method treats that shell by name."]}, "notes": ["Pr is calculated as trivalent, with its 4f electrons held in the core, so their moment and levels are left out. Its PAW file is pslibrary's, regenerated by Quantum ESPRESSO 7.5's atomic code with an added f projector that was set by agreement with VASP."], "values": {"volume_Å3_per_atom": 13.15, "density_g_per_cm3": 3.46, "formation_energy_eV_per_atom": -2.956, "band_gap_eV": 4.34, "least_direct_gap_eV": 4.34, "magnetic_order_without_4f_moments": "none"}, "structure": {"cell": {"a": 8.204, "b": 16.16, "c": 3.643, "beta": 101.4}, "sites": [["Ca", "4b", 0, 0.1138, 0], ["Ca", "4b", 0.1267, 0.3193, 0.3371], ["Pr", "2a", 0.3548, 0, 0.6686], ["B", "2a", 0.7392, 0, 0.3758], ["B", "4b", 0.3099, 0.1959, 0.755], ["O", "2a", 0.1756, 0, 0.0868], ["O", "2a", 0.5664, 0, 0.281], ["O", "4b", 0.1564, 0.8301, 0.5568], ["O", "4b", 0.3242, 0.4253, 0.4231], ["O", "4b", 0.3213, 0.2711, 0.9397], ["O", "4b", 0.4509, 0.1469, 0.7626]], "relaxed_in": "PBE", "starting_structure": "a measured one from the Crystallography Open Database", "before_relaxation": {"space_group": "Cm", "cell": {"a": 8.177, "b": 16.157, "c": 3.629, "beta": 101.4}, "sites": [["Ca", "4b", 0, 0.1137, 0], ["Ca", "4b", 0.1243, 0.3187, 0.3302], ["Pr", "2a", 0.3552, 0, 0.6677], ["B", "2a", 0.7386, 0, 0.3763], ["B", "4b", 0.3105, 0.1943, 0.755], ["O", "2a", 0.1802, 0, 0.0821], ["O", "2a", 0.5646, 0, 0.2779], ["O", "4b", 0.1572, 0.8301, 0.5591], ["O", "4b", 0.3236, 0.4261, 0.4243], ["O", "4b", 0.3249, 0.2696, 0.948], ["O", "4b", 0.4513, 0.1459, 0.7547]]}}, "measured": ["Measured at an unlisted temperature: a = 8.177 Å, b = 16.157 Å, c = 3.629 Å and β = 101.40° (Yu et al., CrystEngComm, 2013; COD 7209847). The relaxed volume is 0.7% larger. In the measured cell, the relaxed fractional coordinates put every atom within 0.05 Å of its measured place."], "notes_on_the_results": {"notes": ["Relaxed Ca₄PrO(BO₃)₃: space group Cm, 18 atoms in the primitive cell, 13.15 Å³ per atom, 3.46 g/cm³", "Neighbours: Ca1 has 6 O at 2.32 to 2.43 Å [CaO₆ octahedron, angles 80 to 99°]. Ca2 has 8 O (6 at 2.34 to 2.57 and 2 at 2.96 to 3.01 Å). Pr has 6 O at 2.32 to 2.54 Å [PrO₆ octahedron, angles 75 to 104°; 2 more O at 3.18 Å]. B1 and B2 have 3 O at 1.38 to 1.40 Å. O1 has 2 Pr at 2.32 and 2.33 Å and 2 Ca at 2.32 Å. O2 has 1 B at 1.39 Å, 2 Pr at 2.44 and 2.54 Å and 2 Ca at 2.96 Å. O3 and O4 have 1 B at 1.39 Å and 3 Ca at 2.34 to 2.54 Å. O5 has 1 B at 1.38 Å and 4 Ca (3 at 2.35 to 2.57 and 1 at 3.01 Å). O6 has 1 B at 1.40 Å, 2 Ca at 2.36 and 2.38 Å and 1 Pr at 2.50 Å. The shortest Ca–B distance is 2.77 Å, Ca–Ca 3.62 Å, Pr–Pr 3.64 Å and Ca–Pr 3.84 Å.", "Formation energy: −2.956 eV per atom, from fcc Ca (space group Fm-3m), double hcp Pr (space group P6_3/mmc), α-rhombohedral B (space group R-3m) and O₂ molecules.", "Holding 4f in the core can leave false steps in formation energy against La and Lu, which keep it in the valence. We haven't measured them in PBE. A frozen 4f shell overstates the lanthanides' contraction. In our r²SCAN tests against measured cells, insulators' volumes were typically 2% too large with Pr or Nd and 1 to 2% too small with Dy to Tm, against 0.5% too large with Y, La or Lu. Pr's filled 4f level can really lie above the anions' bands, and narrow the gap greatly. Pr₂O₃'s measured optical gap is 3.9 eV (quoted by Boust et al., arXiv:2110.00400), while in our test HSE06 gave 5.3 with that shell frozen.", "Magnetism: no moments survive from a start with parallel spins. Pr's 4f moment is left out, since its 4f electrons are held in the core.", "Band gap (PBE): 4.34 eV, direct, at Γ."]}, "run_times": {"this_calculation": ["The learned potential PET-OMat, first guess at the structure, which DFT may not use (18 atoms): 13 s on 4 vCPUs (AMD EPYC).", "Our DFT code, PBE single point, 2 runs (18 atoms): 22 s (48 k-points, spin-polarised) and 22 s (180 k-points) on 4 vCPUs (AMD EPYC).", "Our DFT code, PBE relaxation (18 atoms, 48 k-points, 7 steps): 75 s on 4 vCPUs (Intel Xeon).", "Our DFT code, PBE single point with band energies (18 atoms, 48 k-points, bands at 94 k-points): 19 s on 16 vCPUs (Intel Xeon).", "Our DFT code, PBE single point with band energies (18 atoms, 48 k-points, bands at 20 k-points): 13 s on 4 vCPUs (AMD EPYC).", "Together these used 15 vCPU-minutes."]}}